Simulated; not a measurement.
{"formula": "RaPdTeO6", "space_group": "P312", "property": "refractive index and optical absorption", "method": {"name": "r²SCAN by independent particles, moved to HSE06's gap, without excitons, local fields, phonons or spin–orbit coupling", "program": "dft", "known_error": "In our tests on 54 crystals with direct gaps over 1.2 eV, it missed the refractive index measured below the gap by 3% on average, while Abbe numbers were about a quarter too high, and absorption near the edge was often only half the measured."}, "notes": ["If p, d or f levels of Te form a band edge, spin–orbit coupling mixes them, which can brighten a weak or forbidden transition, though not one that parity forbids, and can shrink the spread between polarisations.", "If this gap lies between the filled and the empty d levels of Pd, excitations within that shell can absorb light far below it.", "The onsets share the error of HSE06's gap. We have no test on such crystals, and in our tests on nine compounds of Pd, Pt or Ir without moments, none an oxide, fluoride or chloride, HSE06 missed the measured gap by 0.3 eV on average, either way.", "The remaining notes are on the crystal's structure and ground state.", "Nearly all the compounds of Ra from which the hull is built are copies of like elements' compounds, so a missing competing phase is likelier than usual.", "In our tests on compounds of Rh, Ir, Pd, Pt or Au with oxygen or a halogen, the gap in r²SCAN was typically 30 to 50% narrower than HSE06's, which may itself be too wide."], "caution": "Some of these results are doubtful; see the notes after them.", "values": {"refractive_index_at_long_wavelengths": 2.09, "electronic_permittivity": 4.35, "refractive_index_at_589_nm": 2.18, "refractive_index_at_589_nm_by_polarisation": {"across c": 2.25, "along c": 2.04}, "birefringence_at_long_wavelengths": 0.167, "birefringence_at_589_nm": 0.209, "abbe_number": 14, "onset_of_direct_absorption_at_1_per_μm_eV": 3.36, "onset_above_band_gap_eV": 0.08, "onset_of_direct_absorption_at_10_per_μm_eV": 3.66, "direct_absorption_at_589_nm_per_μm": 0, "efficiency_of_an_ideal_solar_cell_0.5_μm_thick_by_direct_absorption_percent": 1.9}, "structure": {"cell": {"a": 5.234, "c": 6.027}, "sites": [["Ra", "1a", 0, 0, 0], ["Pd", "1d", "1/3", "2/3", 0.5], ["Te", "1f", "2/3", "1/3", 0.5], ["O", "6l", 0.3817, 0.0096, 0.6818]], "relaxed_in": "r²SCAN", "starting_structure": "a guess, made by putting other elements into another crystal's structure, with its cell estimated from like compounds, by learned potentials and a fit to DFT's volumes"}, "ground_state": {"method": "r²SCAN", "program": "dft", "energy_above_hull_meV_per_atom": 0, "magnetic_order": "none"}, "notes_on_the_results": {"notes": ["Every transition is moved up by 1.30 eV, which makes the least direct gap 3.28 eV, as in HSE06. That is also its band gap.", "The transition across r²SCAN's least direct gap, at K, is weak: its Kane energy 2|p|²/m is 0.07 eV, as a mean over polarisations (0.00 across c and 0.20 along c). The first transition at that point whose mean Kane energy is 1 eV or more lies 1.35 eV higher.", "Some polarisation reaches 1 per μm at 3.29 eV, and at 3.47 eV all of them do, a spread of 0.18 eV. By axis, it is first reached at 3.47 eV across c and 3.29 eV along c.", "Up to 10 eV, the mean ε₂, smoothed by 0.1 eV, has 5 peaks, of which the lowest in energy and the most prominent are 3.8 at 4.0 eV, 6.4 at 5.0 eV, 4.8 at 5.9 eV and 5.0 at 6.4 eV.", "Spin–orbit coupling, which is left out, narrows the least direct gap by 0.07 eV, and may move the onsets by as much."]}, "run_times": {"this_property": ["HSE06 single point with band energies (9 atoms, 81 k-points, bands at 4 k-points): 48 s on 16 vCPUs (Intel Xeon).", "r²SCAN single point with independent-particle optics, 2 runs (9 atoms, 150 k-points): 26 s (1 k-point for the optics, 24 empty bands) and 29 min (40 empty bands, k·p interpolation between the k-points) on 4 vCPUs (Intel Xeon).", "Together these used 2.2 vCPU-hours."]}}